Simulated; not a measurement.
{"formula": "CaBiO(CO3)F", "space_group": "Pcca", "property": "dielectric response", "method": {"name": "r²SCAN perturbation theory, at 0 K", "program": "dft", "known_error": "In our tests of r²SCAN on salts of Pb or Bi, without spin–orbit coupling, no electronic permittivity under 10 was compared with a measurement."}, "notes": ["The indices and the reflectance, at normal incidence, hold well below the gap and above the vibrations, and the polarisability is by Clausius and Mossotti's relation. A single permittivity is a mean over directions, and the single index and the reflectance follow from the mean electronic permittivity. The principal indices are listed lowest first, and the birefringence is their spread.", "Tensors have x along a and y in the plane of a and b, and a Born tensor is that of the atom at its site's listed position, with a row for each direction of the field. An element's sites are numbered in the structure's order.", "The listed frequencies are harmonic, at Γ and transverse, with each degenerate set given once, and a negative one is imaginary. Stability away from Γ wasn't calculated.", "The remaining notes are on the crystal's structure and ground state.", "With spin–orbit coupling a gap in r²SCAN is usually too narrow, so it needn't be nearer the real one than the gap without."], "values": {"static_permittivity": null, "electronic_permittivity": 3.77, "ionic_permittivity": null, "refractive_index": 1.94, "principal_refractive_indices": [1.84, 1.988, 1.989], "birefringence": 0.149, "reflectance_below_the_gap": 0.102, "electronic_polarisability_Å3_per_formula_unit": 11.2, "static_permittivity_tensor": null, "electronic_permittivity_tensor": [[3.96, 0, 0], [0, 3.39, 0], [0, 0, 3.95]], "born_charges_e": [{"site": "Ca", "mean": 2.73, "tensor": [[2.44, 0, 0.14], [0, 3.31, 0], [-0.2, 0, 2.44]]}, {"site": "Bi", "mean": 4.23, "tensor": [[5.06, 0, 0.05], [0, 2.58, 0], [-0.07, 0, 5.05]]}, {"site": "C", "mean": 2.28, "tensor": [[1.79, 0, 1.24], [0, 3.27, 0], [1.24, 0, 1.77]]}, {"site": "O1", "mean": -2.04, "tensor": [[-1.85, 0, 0.02], [0, -2.41, 0], [0.02, 0, -1.85]]}, {"site": "O2", "mean": -2.51, "tensor": [[-2.99, 0.03, 0], [0.02, -1.56, 0], [0, 0, -2.99]]}, {"site": "O3", "mean": -1.65, "tensor": [[-1.63, -0.55, -0.55], [-0.48, -1.71, -0.47], [-0.55, -0.55, -1.62]]}, {"site": "F", "mean": -1.39, "tensor": [[-1.18, -0.08, 0], [-0.07, -1.79, 0], [0, 0, -1.18]]}], "infrared_active_frequencies_cm-1": [-50, -33, 34, 72, 98, 106, 108, 113, 149, 155, 176, 178, 189, 204, 218, 239, 244, 254, 260, 266, 297, 315, 320, 321, 360, 381, 559, 684, 695, 695, 853, 853, 1081, 1409, 1506, 1508], "permittivity_that_each_adds": null, "other_optical_frequencies_cm-1": [-44, 26, 64, 76, 79, 103, 104, 108, 126, 136, 144, 156, 165, 173, 180, 183, 195, 196, 198, 199, 200, 205, 208, 253, 255, 259, 261, 278, 285, 322, 323, 347, 357, 362, 372, 396, 403, 426, 499, 501, 551, 552, 681, 681, 685, 695, 695, 852, 853, 1078, 1078, 1081, 1348, 1348, 1486, 1507, 1508], "highest_polar_longitudinal_frequency_cm-1": 1539}, "structure": {"cell": {"a": 5.354, "b": 13.591, "c": 5.359}, "sites": [["Ca", "4c", 0, 0.4006, 0.25], ["Bi", "4c", 0, 0.0945, 0.25], ["C", "4c", 0, 0.7439, 0.25], ["O", "4c", 0, 0.8406, 0.25], ["O", "4d", 0.25, 0, 0.0027], ["O", "8f", 0.1482, 0.3007, 0.8973], ["F", "4e", 0.25, 0.5, 0.0125]], "relaxed_in": "r²SCAN", "starting_structure": "a measured one from the Crystallography Open Database"}, "ground_state": {"method": "r²SCAN", "program": "dft", "energy_above_hull_meV_per_atom": 0, "magnetic_order": "none"}, "notes_on_the_results": {"notes": ["The static permittivity is too unsure to count as a result. A vibration at Γ is imaginary, at 50i cm⁻¹, so in r²SCAN the crystal would distort, unless zero-point motion or heat holds it. The ions' response holds only at a minimum. Moving the atoms along the vibration at 50i cm⁻¹ would lower the space group to Pca2_1. From the electrons and the real vibrations alone, the static permittivity would be 31.7 along a, 11.0 along b and 17.6 along c, with a mean of 20.1.", "The lowest optical vibration's kinetic energy is 47% O and 42% Bi, and the highest one's 73% C and 27% O.", "By site, the lowest vibration's kinetic energy is 42% Bi and 39% O1.", "The structure's symmetry forbids piezoelectricity.", "The remaining notes are on the crystal's structure and ground state.", "Without spin–orbit coupling, a wide gap in r²SCAN of an oxide of Bi is typically within about 10% of the measured edge of absorption."]}, "run_times": {"this_property": ["r²SCAN DFPT Γ-point phonons, permittivity and Born charges with their ground state (32 atoms, 36 k-points, further k-points of its own for the field's response): 2.8 min on 16 vCPUs (AMD EPYC)."]}}